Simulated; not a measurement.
{"formula": "(P3N5H5Cl4)(P2O2NCl4)", "space_group": "P-1", "property": "effective masses", "method": {"name": "r²SCAN+rVV10 without spin–orbit coupling or phonons, as the bare bands' conductivity masses, averaged over each edge's carriers at 300 K", "program": "The DFT code and BoltzTraP2 26.3.1"}, "notes": ["A carrier's mass is the harmonic mean over directions.", "The distance to the next band is the least at one k-point, among the states within 0.1 eV of the edge.", "A density-of-states mass gives the effective density of states at 300 K, and can lie under the conductivity mass where a band isn't parabolic.", "Values are capped at 50 mₑ. A heavier mass is only rough, and the interpolation's noise can make it far too light.", "Coordinates of k are in the reciprocal axes of the conventional cell.", "The remaining notes are on the crystal's structure and ground state.", "In a crystal of molecules, the gap in r²SCAN+rVV10 was typically 35 to 45% narrower than by G₀W₀ in our tests."], "values": {"electron_mass_mₑ": 5.9, "electron_masses_by_direction_mₑ": {"at 7° from [110]": 2.4, "at 10° from [1−10]": 11, "normal to the ab plane": "over 50"}, "electron_density_of_states_mass_mₑ": 6.3, "effective_density_of_conduction_states_at_300_K_per_cm3": 4e+20, "conduction_bottom_at": "zone-boundary point k = (0.5, −0.5, 0)", "distance_to_the_next_conduction_band_eV": 0.01, "hole_mass_mₑ": "over 50", "hole_masses_by_direction_mₑ": {"at 5° from [1−1−1]": 36, "at 22° from the normal to the bc plane": "over 50", "at 12° from [01−1]": "over 50"}, "hole_density_of_states_mass_mₑ": 14, "effective_density_of_valence_states_at_300_K_per_cm3": 1.3e+21, "valence_top_at": "zone-boundary point k = (0, 0.5, −0.5)", "distance_to_the_next_valence_band_eV": 0.0}, "structure": {"cell": {"a": 7.979, "b": 10.725, "c": 11.288, "alpha": 99.58, "beta": 100.41, "gamma": 100.71}, "sites": [["P", "2i", 0.0513, 0.238, 0.3406], ["P", "2i", 0.0608, 0.7856, 0.9177], ["P", "2i", 0.2323, 0.6426, 0.774], ["P", "2i", 0.3181, 0.6828, 0.3654], ["P", "2i", 0.3811, 0.1583, 0.6908], ["O", "2i", 0.189, 0.1416, 0.6612], ["O", "2i", 0.2761, 0.6195, 0.4671], ["N", "2i", 0.0313, 0.1141, 0.4031], ["N", "2i", 0.0575, 0.1937, 0.2003], ["N", "2i", 0.117, 0.6841, 0.6583], ["N", "2i", 0.1844, 0.6863, 0.8999], ["N", "2i", 0.2144, 0.3403, 0.4328], ["N", "2i", 0.4833, 0.2509, 0.6193], ["H", "2i", 0.0465, 0.9735, 0.6417], ["H", "2i", 0.0677, 0.1272, 0.4964], ["H", "2i", 0.1561, 0.663, 0.5757], ["H", "2i", 0.2334, 0.4377, 0.4379], ["H", "2i", 0.3133, 0.3087, 0.4805], ["Cl", "2i", 0.0875, 0.2719, 0.9683], ["Cl", "2i", 0.167, 0.8103, 0.3375], ["Cl", "2i", 0.2104, 0.9559, 0.0174], ["Cl", "2i", 0.2089, 0.4513, 0.7358], ["Cl", "2i", 0.2361, 0.547, 0.2062], ["Cl", "2i", 0.473, 0.219, 0.8743], ["Cl", "2i", 0.4415, 0.9817, 0.6597], ["Cl", "2i", 0.4857, 0.7083, 0.7792]], "relaxed_in": "r²SCAN+rVV10", "starting_structure": "a calculated one from the Materials Project"}, "ground_state": {"method": "r²SCAN+rVV10", "program": "dft", "energy_above_hull_meV_per_atom": 48, "magnetic_order": "none"}, "notes_on_the_results": {"notes": ["Electrons, whose edge lies at the zone-boundary point k = (0.5, −0.5, 0): 2.43 mₑ at 7° from [110], 11.2 at 10° from [1−10] and 140 normal to the ab plane, with a harmonic mean of 5.90. Their density-of-states mass, with all bands and valleys, is 6.30 mₑ. At the edge's own wavevector, the next band lies 0.20 eV higher. Among the states within 0.1 eV of the edge, that vertical distance falls to about 0.01 eV.", "Holes, whose edge lies at the zone-boundary point k = (0, 0.5, −0.5): 36.0 mₑ at 5° from [1−1−1], 65 at 22° from the normal to the bc plane and 100 at 12° from [01−1], with a harmonic mean of 56. Their density-of-states mass, with all bands and valleys, is 14.2 mₑ. At the edge's own wavevector, the next band lies 0.04 eV lower. Among the states within 0.1 eV of the edge, that vertical distance falls to zero."], "on_the_method": {"known_error": "We have no test on crystals of molecules or on bands as narrow as its electrons' and holes', whose masses depend strongly on the functional, and whose real carriers often hop as small polarons."}}, "run_times": {"this_property": ["r²SCAN+rVV10 single point with band energies, 5 runs (52 atoms, 12 k-points): from 24 s (bands at 31 k-points) to 2.6 min (bands at 320 k-points) on 16 vCPUs, summing to 6.9 min.", "BoltzTraP2, band interpolation and Boltzmann transport (52 atoms, 6 bands, 509 irreducible k-points): 3 s on 4 vCPUs (Intel Xeon).", "Together these used 1.9 vCPU-hours."]}}